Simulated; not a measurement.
{"material": "amorphous SiO₂/largely crystalline HfO₂ with an oxide layer of 50% Mo and 50% Y", "family": "dipole layers between amorphous silica and largely crystalline hafnia", "design": {"dopant": "Y", "codopant": "Mo", "share": 50}, "added_cations_1e14_per_cm2": {"Mo": 3.63, "Y": 3.63}, "method": "Learned potentials made this structure. NEP89 quenched the two films, and PET-MAD relaxed them, and then, with every mass set to 25 u, melted the middle of the stack at 5000 K, held it at 3200 K for 4.5 ps, cooled it to 1400 K in 9 ps and then to 100 K, and relaxed it. r²SCAN at 500 eV (PAW, Γ point, dipole correction) then relaxed it for up to 12 steps, towards 0.12 eV/Å. Atoms tagged 0 stayed where the potentials put them, and those tagged 2 moved as one body. The undoped stacks' and crystalline oxides' values were calculated beforehand in the DFT code, with the same PAW files. A threshold shift is the vacuum step of a blank, which is the same stack with a layer of HfO₂, less this stack's.", "check_against_measurements": "This method missed its check: for six elements, differences between mean shifts were 0.32 V off, where 0.25 was allowed and predicting no change gives 0.44. That supports a large change's direction, and not its size. The other quantities are unchecked. No measured shift was compared for Mo. Measured with Y alone, in other stacks: −0.14 V for 0.1 nm of its oxide, and −0.22 V for 0.7 nm (Zheng et al., IEEE Transactions on Electron Devices, 2022).", "limits": "There is no silicon channel, gate metal or fixed charge, and the layer was put at the interface by hand. The potentials have no explicit long-range electrostatics. PET-MAD's energies favour large dipoles more than r²SCAN's do, so it probably exaggerates differences between layers. The slab's free faces can set its gap. The melt's height is fixed by an assumed volume for each oxide, which the added thickness mostly repeats.", "note": "This is one small glass. Its step scatters from glass to glass by 0.6 to 1.2 V, depending on the layer, so only the mean of many is a prediction. A state's shares are as the DFT code divides it among the atoms, and another division would give other shares.", "zero_of_the_shifts": "The blank only adds HfO₂ to HfO₂, which should shift nothing, yet its vacuum step lies 0.26 ± 0.05 V from that of the stack with no layer, for an unknown cause. So the zero of these shifts is unsure by about that much, and those from the blank were mostly more negative than the measured ones. This layer's mean shift is negative from the blank and positive from the stack with no layer, so the calculation doesn't show which way it moves a threshold.", "threshold_shift_of_all_cells_V": {"mean": -0.226, "standard_error": 0.074, "cells": 128, "mean_from_the_stack_with_no_layer": 0.039}, "r2SCAN": {"vacuum_step_hafnia_less_silica_eV": -2.789, "slab_gap_eV": 2.258, "highest_filled_state_shares": {"Si": 0.04, "O": 0.94, "Hf": 0.0, "Y": 0.02, "Mo": 0.0}, "lowest_empty_state_shares": {"Si": 0.01, "O": 0.39, "Hf": 0.04, "Y": 0.01, "Mo": 0.55}, "threshold_shift_V": 1.096, "largest_force_left_eV_per_angstrom": 0.08, "dopants": {"Mo": {"effective_coordination_number": 4.04, "oxygen_bond_angstrom": 1.789, "share_of_its_oxygens_on_Si": 0.06, "share_of_its_oxygens_on_Hf": 0.53}, "Y": {"effective_coordination_number": 4.58, "oxygen_bond_angstrom": 2.229, "share_of_its_oxygens_on_Si": 0.37, "share_of_its_oxygens_on_Hf": 0.37}}, "Si_O_Si_bridges": 43, "oxygens_on_one_Si": 10, "O_O_bonds": 0}, "structure_from_the_learned_potentials": {"cell_angstrom": [10.5, 10.5, 30.0], "elements": "Si O O O O O Si O O O O O Si Si O Si O O O Si O O O Si O Si Si Si O O Si Si O Si Si Si O O O Si Si O Si O O Si O O O O O Si O Si O O O O Si O Si O Si O O O O O O O O O O O O O O O Hf Hf O O O O O Hf Hf Hf Hf O O O O O O O Hf O Hf Hf O Hf O Hf Hf O O O O O Hf O O O O O O Hf O O O Hf O O Hf Hf O Hf O O Hf O Hf Hf O Hf O O O O O O Hf Hf Y O O O Mo Y O Mo O O O O O Mo Mo O O Y O Y O O O O O O", "tags": "11011111001111111000010010000111011000100000100000101010101000101110011111122212122121211121221121222221222111211212211212111112221221221112221111111111111111111111111111", "positions_angstrom": [[0.277, 0.604, 11.261], [1.715, 5.505, 13.082], [5.498, 1.942, 7.753], [5.205, 8.303, 11.79], [9.606, 10.184, 11.796], [3.659, 7.11, 10.183], [2.373, 6.591, 9.39], [8.543, 5.204, 17.162], [8.62, 5.064, 6.653], [3.021, 6.167, 7.959], [3.754, 0.189, 12.035], [6.095, 5.214, 10.699], [4.72, 8.308, 10.273], [5.333, 4.157, 11.663], [6.172, 7.343, 13.99], [7.657, 3.75, 13.111], [7.606, 7.166, 11.709], [2.45, 4.68, 5.75], [6.457, 4.384, 7.982], [3.416, 8.642, 6.214], [3.221, 0.674, 7.393], [8.172, 5.831, 9.32], [1.993, 8.897, 7.01], [6.089, 3.212, 6.931], [3.289, 4.704, 15.187], [8.752, 9.887, 7.275], [2.376, 6.126, 6.445], [6.188, 8.374, 7.765], [5.011, 3.895, 5.927], [3.53, 1.592, 9.804], [2.297, 4.804, 11.713], [3.154, 0.201, 10.573], [9.232, 0.253, 5.976], [7.618, 5.747, 10.87], [1.919, 2.359, 13.051], [0.744, 7.982, 7.537], [3.233, 3.182, 7.746], [9.786, 8.64, 7.448], [1.128, 7.585, 9.068], [7.53, 5.58, 7.769], [8.826, 3.444, 6.554], [0.48, 1.343, 7.593], [0.002, 1.269, 6.034], [3.533, 9.895, 5.184], [1.754, 5.447, 10.35], [3.462, 3.5, 6.146], [7.404, 2.807, 6.083], [4.726, 8.61, 7.148], [8.807, 0.345, 8.595], [3.287, 2.171, 5.24], [7.022, 9.668, 12.953], [3.953, 1.818, 8.295], [0.831, 1.2, 12.747], [2.821, 0.724, 5.787], [3.885, 4.82, 11.87], [9.991, 2.781, 5.627], [5.475, 2.616, 11.304], [9.069, 2.975, 8.097], [6.585, 8.11, 12.626], [6.768, 6.92, 7.347], [9.789, 1.638, 8.654], [0.836, 6.633, 6.607], [1.774, 4.811, 14.549], [7.237, 9.408, 7.101], [3.905, 9.572, 9.709], [10.27, 1.755, 10.195], [1.825, 3.261, 11.719], [3.229, 7.18, 5.533], [1.272, 0.677, 5.273], [8.347, 4.6, 11.882], [6.091, 4.232, 13.137], [6.069, 8.303, 9.366], [1.225, 3.975, 19.09], [8.921, 5.526, 21.127], [8.929, 2.156, 21.14], [10.059, 5.567, 24.767], [2.002, 5.573, 24.806], [7.57, 3.825, 22.998], [2.521, 2.186, 19.255], [0.854, 0.317, 24.387], [6.117, 5.525, 16.766], [10.096, 3.816, 22.81], [2.003, 9.066, 24.806], [3.715, 0.516, 19.12], [4.803, 5.579, 24.748], [10.079, 0.209, 20.61], [3.434, 9.071, 23.272], [10.392, 3.699, 20.736], [0.004, 4.788, 17.54], [3.59, 9.138, 21.15], [4.805, 2.078, 24.75], [8.953, 0.559, 19.083], [10.096, 7.319, 22.81], [4.844, 7.323, 22.79], [0.952, 1.913, 20.623], [6.497, 6.661, 19.793], [8.687, 5.574, 23.294], [5.623, 3.302, 15.637], [8.686, 2.074, 23.294], [0.854, 7.319, 24.389], [7.572, 7.326, 22.999], [6.095, 0.327, 24.382], [4.803, 9.076, 24.746], [2.607, 5.578, 19.479], [0.855, 3.818, 24.389], [2.316, 0.319, 22.988], [4.844, 3.822, 22.793], [3.68, 2.161, 21.121], [10.063, 0.451, 15.725], [4.002, 5.556, 21.121], [6.096, 3.826, 24.381], [6.681, 3.991, 19.535], [1.172, 0.71, 18.285], [7.243, 5.576, 24.811], [6.22, 1.844, 20.613], [2.318, 3.822, 22.991], [10.059, 9.075, 24.766], [3.679, 2.63, 15.546], [7.488, 10.176, 15.681], [2.005, 2.068, 24.806], [1.141, 5.838, 20.817], [6.096, 7.326, 24.378], [9.694, 6.614, 18.914], [9.228, 3.728, 19.101], [5.018, 7.554, 20.676], [7.95, 5.557, 19.238], [1.541, 6.226, 17.744], [3.435, 2.071, 23.274], [7.246, 2.078, 24.816], [7.568, 0.328, 23.0], [5.087, 3.683, 20.71], [7.243, 9.078, 24.812], [3.434, 5.574, 23.274], [4.975, 0.259, 20.696], [2.315, 7.322, 22.987], [8.686, 9.077, 23.292], [0.104, 2.926, 16.735], [5.202, 8.748, 16.673], [0.686, 5.437, 15.594], [4.843, 0.324, 22.793], [10.063, 2.068, 24.762], [10.094, 0.315, 22.807], [10.204, 7.368, 20.696], [7.737, 2.093, 19.251], [5.433, 1.12, 12.823], [0.797, 9.045, 20.218], [7.622, 2.755, 17.218], [3.785, 3.893, 19.211], [5.999, 10.346, 16.528], [8.835, 0.193, 13.689], [2.718, 7.415, 15.103], [7.129, 4.133, 16.213], [8.109, 4.251, 14.653], [1.559, 10.424, 10.547], [3.644, 7.308, 19.154], [3.474, 2.227, 13.542], [1.35, 3.232, 14.344], [1.252, 7.465, 16.08], [0.841, 1.278, 16.567], [7.795, 2.126, 13.177], [2.188, 0.942, 15.476], [4.848, 6.782, 15.445], [6.305, 0.656, 18.084], [2.532, 9.218, 19.003], [8.999, 9.018, 21.212], [6.082, 9.218, 20.451], [1.514, 8.861, 17.118], [10.431, 7.977, 15.145], [4.978, 0.86, 15.405], [2.723, 2.57, 17.254]]}, "structure_after_r2SCAN": {"cell_angstrom": [10.5, 10.5, 30.0], "elements": "Si O O O O O Si O O O O O Si Si O Si O O O Si O O O Si O Si Si Si O O Si Si O Si Si Si O O O Si Si O Si O O Si O O O O O Si O Si O O O O Si O Si O Si O O O O O O O O O O O O O O O Hf Hf O O O O O Hf Hf Hf Hf O O O O O O O Hf O Hf Hf O Hf O Hf Hf O O O O O Hf O O O O O O Hf O O O Hf O O Hf Hf O Hf O O Hf O Hf Hf O Hf O O O O O O Hf Hf Y O O O Mo Y O Mo O O O O O Mo Mo O O Y O Y O O O O O O", "tags": "11011111001111111000010010000111011000100000100000101010101000101110011111122212122121211121221121222221222111211212211212111112221221221112221111111111111111111111111111", "positions_angstrom": [[0.347, 0.689, 11.309], [1.807, 5.701, 12.903], [5.498, 1.942, 7.753], [5.263, 8.321, 11.808], [9.711, 10.238, 11.859], [3.644, 7.162, 10.205], [2.384, 6.644, 9.363], [8.705, 5.75, 16.988], [8.62, 5.064, 6.653], [3.021, 6.167, 7.959], [3.903, 0.304, 12.088], [6.133, 5.386, 10.717], [4.747, 8.327, 10.296], [5.397, 4.191, 11.519], [6.374, 7.534, 13.994], [7.714, 3.882, 13.076], [7.701, 7.319, 11.655], [2.45, 4.68, 5.75], [6.457, 4.384, 7.982], [3.416, 8.642, 6.214], [3.221, 0.674, 7.393], [8.207, 5.879, 9.29], [1.993, 8.897, 7.01], [6.089, 3.212, 6.931], [3.39, 5.078, 15.02], [8.752, 9.887, 7.275], [2.376, 6.126, 6.445], [6.188, 8.374, 7.765], [5.011, 3.895, 5.927], [3.552, 1.631, 9.817], [2.327, 4.862, 11.588], [3.244, 0.27, 10.649], [9.232, 0.253, 5.976], [7.671, 5.887, 10.838], [1.937, 2.538, 13.06], [0.744, 7.982, 7.537], [3.233, 3.182, 7.746], [9.786, 8.64, 7.448], [1.135, 7.635, 9.075], [7.53, 5.58, 7.769], [8.826, 3.444, 6.554], [0.48, 1.343, 7.593], [0.002, 1.269, 6.034], [3.533, 9.895, 5.184], [1.754, 5.444, 10.227], [3.462, 3.5, 6.146], [7.404, 2.807, 6.083], [4.726, 8.61, 7.148], [8.807, 0.345, 8.595], [3.287, 2.171, 5.24], [7.09, 9.839, 12.891], [3.953, 1.818, 8.295], [0.851, 1.354, 12.816], [2.821, 0.724, 5.787], [3.913, 4.763, 11.696], [9.991, 2.781, 5.627], [5.628, 2.68, 11.081], [9.069, 2.975, 8.097], [6.695, 8.268, 12.578], [6.768, 6.92, 7.347], [9.789, 1.638, 8.654], [0.836, 6.633, 6.607], [1.869, 5.135, 14.41], [7.237, 9.408, 7.101], [3.958, 9.624, 9.783], [10.306, 1.761, 10.19], [1.75, 3.363, 11.698], [3.229, 7.18, 5.533], [1.272, 0.677, 5.273], [8.373, 4.741, 11.853], [6.088, 4.131, 13.046], [6.076, 8.308, 9.369], [1.405, 4.612, 18.944], [9.096, 6.192, 20.961], [9.121, 2.833, 20.995], [10.266, 6.24, 24.604], [2.209, 6.246, 24.643], [7.777, 4.498, 22.835], [2.689, 2.828, 19.117], [1.061, 0.99, 24.224], [6.269, 6.08, 16.754], [10.304, 4.49, 22.647], [2.21, 9.739, 24.643], [3.875, 1.162, 18.959], [5.011, 6.252, 24.585], [10.321, 0.85, 20.423], [3.642, 9.745, 23.109], [10.58, 4.392, 20.586], [0.152, 5.314, 17.356], [3.773, 9.8, 20.979], [5.012, 2.751, 24.587], [9.13, 1.199, 18.956], [10.303, 7.992, 22.647], [5.052, 7.997, 22.627], [1.136, 2.589, 20.494], [6.674, 7.304, 19.67], [8.894, 6.248, 23.131], [5.689, 3.837, 15.712], [8.894, 2.748, 23.131], [1.062, 7.992, 24.226], [7.78, 8.0, 22.836], [6.302, 1.0, 24.219], [5.011, 9.749, 24.583], [2.775, 6.212, 19.316], [1.063, 4.491, 24.226], [2.523, 0.992, 22.825], [5.051, 4.495, 22.63], [3.862, 2.824, 20.961], [10.232, 0.949, 15.676], [4.157, 6.204, 20.961], [6.304, 4.499, 24.218], [6.872, 4.645, 19.421], [1.301, 1.261, 18.235], [7.451, 6.25, 24.648], [6.386, 2.499, 20.47], [2.526, 4.495, 22.828], [10.267, 9.748, 24.603], [3.825, 3.045, 15.399], [7.661, 10.467, 15.69], [2.213, 2.741, 24.643], [1.304, 6.485, 20.647], [6.304, 7.999, 24.216], [9.837, 7.29, 18.738], [9.399, 4.389, 18.973], [5.185, 8.202, 20.512], [8.116, 6.218, 19.038], [1.694, 6.804, 17.546], [3.643, 2.744, 23.111], [7.454, 2.751, 24.653], [7.776, 1.001, 22.837], [5.258, 4.345, 20.543], [7.451, 9.751, 24.649], [3.642, 6.247, 23.111], [5.158, 0.903, 20.518], [2.523, 7.995, 22.824], [8.894, 9.75, 23.13], [0.223, 3.432, 16.692], [5.247, 9.261, 16.604], [0.829, 5.872, 15.42], [5.05, 0.998, 22.63], [10.271, 2.742, 24.6], [10.302, 0.988, 22.644], [10.361, 8.022, 20.52], [7.948, 2.746, 19.179], [5.597, 1.316, 12.731], [1.0, 9.658, 20.031], [7.78, 3.295, 17.16], [3.961, 4.534, 19.031], [6.152, 10.801, 16.452], [8.971, 0.319, 13.721], [2.832, 7.834, 14.866], [7.23, 4.649, 16.157], [8.107, 4.593, 14.545], [1.655, 10.492, 10.693], [3.806, 7.93, 18.989], [3.524, 2.468, 13.46], [1.45, 3.517, 14.334], [1.424, 7.981, 15.907], [1.006, 1.793, 16.49], [7.97, 2.282, 13.209], [2.389, 1.319, 15.49], [4.954, 7.245, 15.419], [6.424, 1.142, 17.982], [2.726, 9.847, 18.789], [9.21, 9.693, 21.049], [6.259, 9.856, 20.302], [1.803, 9.409, 16.864], [10.537, 8.486, 15.053], [5.236, 1.342, 15.261], [2.826, 3.109, 17.102]]}, "run_times": ["melt and quench of 2 cells with the learned potential PET-MAD, 64 runs (170 atoms): 2,051 to 5,493 s each on 4 vCPUs (AMD EPYC, Intel Xeon).", "r²SCAN relaxation, 128 runs (170 atoms): 131 to 1,350 s each on 16 vCPUs (AMD EPYC, Intel Xeon).", "HSE06 single point, 4 runs (170 atoms): 487 to 845 s each on 16 vCPUs (AMD EPYC, Intel Xeon)."]}